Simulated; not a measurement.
{"formula": "Rb2MgP2Se6", "space_group": "P2_1/c", "property": "electric field gradients and quadrupole couplings", "method": {"name": "r²SCAN+rVV10", "program": "dft", "known_error": "In our tests on 74 crystals, 83 quadrupole couplings of various elements lay typically 10% from the measured ones, and within 25% four times in five, though small ones can be far off."}, "notes": ["The gradients are for atoms at rest. Vzz is the tensor's principal value of largest size. A coupling is the size of eQVzz/h, for the isotope's tabulated quadrupole moment Q (Stone, IAEA, INDC(NDS)-0833, 2021). A site's number counts its element's sites in the structure's order.", "The remaining notes are on the crystal's structure and ground state.", "The gap in r²SCAN+rVV10 is typically 20 to 30% too narrow, by our tests."], "caution": "Some of these results are doubtful; see the notes after them.", "structure": {"cell": {"a": 6.491, "b": 12.678, "c": 9.267, "beta": 124.54}, "sites": [["Rb", "4e", 0.2875, 0.1786, 0.5222], ["Mg", "2a", 0, 0, 0], ["P", "4e", 0.3485, 0.5393, 0.3747], ["Se", "4e", 0.0435, 0.0748, 0.7413], ["Se", "4e", 0.2294, 0.6746, 0.4561], ["Se", "4e", 0.4658, 0.0744, 0.2549]], "relaxed_in": "r²SCAN+rVV10", "starting_structure": "a guess, made by putting other elements into another crystal's structure, and relaxing or resizing it with learned potentials"}, "values": {"sites": {"Rb": {"Vzz_1e21_V_per_m2": -2.29, "asymmetry": 0.92, "isotope": "87Rb", "quadrupole_coupling_size_MHz": 7.39, "highest_NQR_line_MHz": 4.18}, "Mg": {"Vzz_1e21_V_per_m2": 0.6, "asymmetry": 0.17, "Vzz_axis": "at 85° to its shortest bond (to Se)", "isotope": "25Mg", "quadrupole_coupling_size_MHz": 2.88, "highest_NQR_line_MHz": 0.859}, "P": {"Vzz_1e21_V_per_m2": -0.55, "asymmetry": 0.67}, "Se1": {"Vzz_1e21_V_per_m2": 46.1, "asymmetry": 0.2}, "Se2": {"Vzz_1e21_V_per_m2": 45.4, "asymmetry": 0.21}, "Se3": {"Vzz_1e21_V_per_m2": 46.6, "asymmetry": 0.23}}}, "ground_state": {"method": "r²SCAN+rVV10", "program": "dft", "energy_above_hull_meV_per_atom": 0, "magnetic_order": "none"}, "notes_on_the_results": {"notes": ["Where the asymmetry is near 1, Vzz's sign and axis say little."]}, "run_times": {"this_property": ["r²SCAN+rVV10 single point with electric field gradients (22 atoms, 60 k-points): 24 s on 16 vCPUs (Intel Xeon)."]}}